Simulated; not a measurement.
{"material": "monolayer ZrS₂ on MoSi₂(110)", "family": "contacts to monolayer semiconductors", "design": {"channel": "ZrS2", "contact": "MoSi2", "face": null}, "system": "monolayer ZrS₂ on MoSi₂(110)", "channel": "ZrS₂", "contact": "MoSi₂", "contact_structure": "C11b", "contact_face": "(110)", "method": "One unstrained sheet on a slab of the contact, relaxed in r²SCAN+rVV10 by our DFT code, with 0.1 eV of Gaussian smearing, from a structure that the learned potential PET-MAD had chosen and relaxed. The free sheet's HSE06 band edges, with spin–orbit shifts from r²SCAN in VASP, are placed by the electrostatic potential at the sheet's innermost atoms. The values are the cells' weighted mean.", "check_against_measurements": {"summary": "Against published spectra of 18 monolayers on clean conductors (such as those of Bruix et al.), hole barriers were 0.20 eV off (root mean square, and 0.64 at worst), and the change from one channel to another 0.13 eV off, while three monolayer transistors' electron barriers (Xing et al. and Liu et al.) were 0.16 to 0.63 eV under the calculated ones. The change from one contact to another is much less sure: in those spectra it was 0.23 eV off, no better than predicting no change (0.20), and in devices, mostly of thicker flakes that were calculated as one sheet, it was 0.34 eV off against 0.42, a gain that rests on one laboratory's series, with only 5 of 14 large calculated changes measured at half their size or more. One more measured contact gave no result, as its relaxation didn't settle. A later comparison, with one spectrum each of MoSSe, WSSe, PtTe₂, phosphorene, arsenene and PbI₂ (such as that of Sakano et al.), was worse: their hole barriers were 0.38 eV off (0.73 for phosphorene), and a change of channel 0.41 eV, against 0.73 for predicting none. Beyond those, only the dichalcogenides of Mo and W, PtSe₂, InSe and GaSe were compared. The other properties, the metallic compounds and most of the other contacts weren't.", "properties": {"electron barrier": {"bar": "missed, with an error of 0.23 eV in a change of contact in spectra, against 0.20 for predicting no change, though it met the bar in devices and, over all the spectra, for a change of channel", "least_change_taken_as_resolved": "0.45 eV"}, "hole barrier": {"bar": "missed, with an error of 0.23 eV in a change of contact in spectra, against 0.20 for predicting no change, though it met the bar in devices and, over all the spectra, for a change of channel", "least_change_taken_as_resolved": "0.45 eV"}}, "failed": {"a barrier's change between two contacts, against spectra": "an error in a change of 0.23 eV, against a bar of 0.40 and 0.20 for predicting no change, though it beat that against devices"}}, "limits": "This is an ideal, clean and static contact to an undoped sheet, unlike a metal that is evaporated straight onto one. The free sheet's edges are moved rigidly, which leaves out the contact's screening of the gap and the mixing of their states. Barriers read from transistors can be far lower. Only pure Fe, Co and Ni have spin, and no charge density wave is looked for, though a contact's free top layer can relax into one. The sheet can shift one thin slab's work function by up to about 0.3 eV.", "caution": "Some of these results are doubtful; see the notes after them.", "definitions": "The electron barrier is the sheet's conduction edge less the Fermi level, and the hole barrier the Fermi level less its valence edge. The spacing is between the two facing planes of atoms. The work of separation parts the two without letting either relax.", "free_sheet": {"structure": "1T", "lattice_A": [3.678, 3.678], "ionisation_energy_eV": 7.059, "electron_affinity_eV": 5.073}, "values": {"electron_barrier_eV": 0.351, "hole_barrier_eV": 1.635, "work_function_of_slab_underside_eV": 4.13, "vacuum_level_change_on_adding_sheet_eV": 1.101, "rigid_work_of_separation_J_per_m2": 0.91, "spacing_between_outer_planes_A": 2.674}, "cells": [{"contact_thickness": "4 planes", "contact_strains": [-0.0197, -0.0221], "area_A2": 152.31, "weight": 0.5, "values": {"electron_barrier_eV": 0.349, "hole_barrier_eV": 1.637, "work_function_of_slab_underside_eV": 4.149, "vacuum_level_change_on_adding_sheet_eV": 1.083, "rigid_work_of_separation_J_per_m2": 0.895, "spacing_between_outer_planes_A": 2.686}, "largest_force_eV_per_A": 0.017, "structure_from_learned_potential": {"cell_A": [[-3.678, 12.741, 0.0], [-9.195, -9.556, 0.0], [0.0, 0.0, 26.518]], "symbols": ["Zr", "S", "S", "Zr", "S", "S", "Zr", "S", "S", "Zr", "S", "S", "Zr", "S", "S", "Zr", "S", "S", "Zr", "S", "S", "Zr", "S", "S", "Zr", "S", "S", "Zr", "S", "S", "Zr", "S", "S", "Zr", "S", "S", "Zr", "S", "S", "Mo", "Mo", "Mo", "Mo", "Mo", "Mo", "Mo", "Mo", "Mo", "Si", "Si", "Si", "Si", "Si", "Si", "Si", "Si", "Si", "Si", "Si", "Si", "Si", "Si", "Si", "Si", "Si", "Si", "Mo", "Mo", "Mo", "Mo", "Mo", "Mo", "Mo", "Mo", "Mo", "Si", "Si", "Si", "Si", "Si", "Si", "Si", "Si", "Si", "Si", "Si", "Si", "Si", "Si", "Si", "Si", "Si", "Si", "Mo", "Mo", "Mo", "Mo", "Mo", "Mo", "Mo", "Mo", "Mo", "Si", "Si", "Si", "Si", "Si", "Si", "Si", "Si", "Si", "Si", "Si", "Si", "Si", "Si", "Si", "Si", "Si", "Si", "Mo", "Mo", "Mo", "Mo", "Mo", "Mo", "Mo", "Mo", "Mo", "Si", "Si", "Si", "Si", "Si", "Si", "Si", "Si", "Si", "Si", "Si", "Si", "Si", "Si", "Si", "Si", "Si", "Si"], "positions_A": [[-10.683, 4.315, 18.108], [-10.578, 6.485, 19.457], [-8.993, 5.424, 16.396], [-12.497, 7.464, 18.085], [-12.58, 9.624, 19.435], [-10.751, 8.594, 16.555], [-14.302, 10.623, 17.815], [-14.351, 12.671, 19.39], [-12.397, 11.732, 16.514], [-8.839, 7.549, 17.867], [-8.752, 9.585, 19.419], [-6.948, 8.742, 16.287], [-10.658, 10.667, 18.091], [-10.651, 12.83, 19.456], [-8.835, 11.673, 16.537], [-12.522, 13.841, 18.042], [-12.434, 16.016, 19.425], [-10.814, 14.921, 16.41], [-6.953, 10.722, 17.992], [-7.06, 12.832, 19.43], [-5.056, 11.822, 16.535], [-8.872, 13.846, 17.902], [-8.88, 16.03, 19.251], [-7.026, 14.778, 16.393], [-10.74, 17.083, 17.843], [-10.612, 19.231, 19.203], [-8.875, 18.086, 16.275], [-3.263, 10.682, 18.025], [-3.328, 12.776, 19.518], [-1.469, 11.772, 16.6], [-5.155, 13.856, 18.074], [-5.263, 16.035, 19.404], [-3.292, 14.899, 16.616], [-7.024, 16.992, 17.8], [-7.015, 19.141, 19.167], [-5.058, 17.895, 16.323], [-8.794, 20.268, 17.732], [-8.804, 22.26, 19.325], [-6.837, 21.36, 16.295], [-2.487, 8.507, 13.807], [-5.506, 5.309, 13.79], [-1.226, 4.307, 13.803], [-8.545, 2.115, 13.778], [-4.256, 1.089, 13.792], [-0.02, -0.006, 13.745], [-7.36, -2.114, 13.749], [-3.083, -3.234, 13.802], [-6.105, -6.408, 13.79], [-4.33, 10.28, 13.782], [-7.377, 7.045, 13.758], [-3.071, 6.055, 13.767], [-10.447, 3.88, 13.778], [-6.11, 2.844, 13.769], [-1.803, 1.82, 13.774], [-9.221, -0.326, 13.842], [-4.911, -1.408, 13.896], [-7.963, -4.588, 13.803], [-2.469, -0.733, 13.792], [-5.536, -3.921, 13.776], [-4.912, 7.772, 13.755], [-8.563, -7.081, 13.933], [-7.949, 4.568, 13.792], [-3.648, 3.562, 13.771], [-11.015, 1.417, 13.814], [-6.704, 0.341, 13.769], [-9.782, -2.786, 13.781], [-10.115, 0.531, 11.545], [-3.985, 6.902, 11.545], [-8.889, -3.716, 11.545], [-7.05, 3.716, 11.545], [-2.759, 2.654, 11.545], [-11.341, 4.778, 11.545], [-5.824, -0.531, 11.545], [-1.533, -1.593, 11.545], [-8.276, 7.963, 11.545], [-11.964, 2.311, 11.562], [-5.834, 8.681, 11.562], [-10.738, -1.936, 11.562], [-8.899, 5.496, 11.562], [-4.608, 4.434, 11.562], [-9.512, -6.184, 11.562], [-7.673, 1.249, 11.562], [-3.382, 0.187, 11.562], [-6.447, -2.998, 11.562], [-0.909, 0.875, 11.562], [-3.974, -2.311, 11.562], [-3.361, 9.369, 11.562], [-7.039, -5.496, 11.562], [-6.426, 6.184, 11.562], [-2.135, 5.122, 11.562], [-9.491, 2.998, 11.562], [-5.2, 1.936, 11.562], [-8.265, -1.249, 11.562], [-8.582, 2.124, 9.288], [-2.452, 8.494, 9.288], [-7.356, -2.124, 9.288], [-5.517, 5.309, 9.288], [-1.226, 4.247, 9.288], [-6.13, -6.371, 9.288], [-4.291, 1.062, 9.288], [0.0, 0.0, 9.288], [-3.065, -3.185, 9.288], [-10.432, 3.903, 9.256], [-4.302, 10.274, 9.256], [-9.206, -0.344, 9.256], [-7.367, 7.089, 9.256], [-3.076, 6.027, 9.256], [-7.98, -4.591, 9.256], [-6.141, 2.842, 9.256], [-1.85, 1.78, 9.256], [-4.915, -1.406, 9.256], [-8.572, -7.089, 9.256], [-2.442, -0.718, 9.256], [-11.024, 1.406, 9.256], [-5.507, -3.903, 9.256], [-4.894, 7.776, 9.256], [-9.798, -2.842, 9.256], [-7.959, 4.591, 9.256], [-3.668, 3.529, 9.256], [-6.733, 0.344, 9.256], [-7.05, 3.716, 7.079], [-10.115, 0.531, 7.079], [-5.824, -0.531, 7.079], [-3.985, 6.902, 7.079], [-8.889, -3.716, 7.079], [-4.598, -4.778, 7.079], [-2.759, 2.654, 7.079], [-7.663, -7.963, 7.079], [-1.533, -1.593, 7.079], [-8.899, 5.496, 7.0], [-11.964, 2.311, 7.0], [-7.673, 1.249, 7.0], [-5.834, 8.681, 7.0], [-10.738, -1.936, 7.0], [-6.447, -2.998, 7.0], [-4.608, 4.434, 7.0], [-9.512, -6.184, 7.0], [-3.382, 0.187, 7.0], [-7.039, -5.496, 7.0], [-0.909, 0.875, 7.0], [-9.491, 2.998, 7.0], [-3.974, -2.311, 7.0], [-3.361, 9.369, 7.0], [-8.265, -1.249, 7.0], [-6.426, 6.184, 7.0], [-2.135, 5.122, 7.0], [-5.2, 1.936, 7.0]]}, "structure_after_dft": {"cell_A": [[-3.678, 12.741, 0.0], [-9.195, -9.556, 0.0], [0.0, 0.0, 26.518]], "symbols": ["Zr", "S", "S", "Zr", "S", "S", "Zr", "S", "S", "Zr", "S", "S", "Zr", "S", "S", "Zr", "S", "S", "Zr", "S", "S", "Zr", "S", "S", "Zr", "S", "S", "Zr", "S", "S", "Zr", "S", "S", "Zr", "S", "S", "Zr", "S", "S", "Mo", "Mo", "Mo", "Mo", "Mo", "Mo", "Mo", "Mo", "Mo", "Si", "Si", "Si", "Si", "Si", "Si", "Si", "Si", "Si", "Si", "Si", "Si", "Si", "Si", "Si", "Si", "Si", "Si", "Mo", "Mo", "Mo", "Mo", "Mo", "Mo", "Mo", "Mo", "Mo", "Si", "Si", "Si", "Si", "Si", "Si", "Si", "Si", "Si", "Si", "Si", "Si", "Si", "Si", "Si", "Si", "Si", "Si", "Mo", "Mo", "Mo", "Mo", "Mo", "Mo", "Mo", "Mo", "Mo", "Si", "Si", "Si", "Si", "Si", "Si", "Si", "Si", "Si", "Si", "Si", "Si", "Si", "Si", "Si", "Si", "Si", "Si", "Mo", "Mo", "Mo", "Mo", "Mo", "Mo", "Mo", "Mo", "Mo", "Si", "Si", "Si", "Si", "Si", "Si", "Si", "Si", "Si", "Si", "Si", "Si", "Si", "Si", "Si", "Si", "Si", "Si"], "positions_A": [[-11.035, 4.307, 18.088], [-10.913, 6.459, 19.428], [-9.312, 5.456, 16.357], [-12.82, 7.44, 18.071], [-12.939, 9.576, 19.46], [-11.083, 8.63, 16.591], [-14.666, 10.583, 17.826], [-14.707, 12.654, 19.43], [-12.739, 11.735, 16.578], [-9.138, 7.547, 17.844], [-9.13, 9.531, 19.492], [-7.23, 8.746, 16.375], [-11.006, 10.657, 18.201], [-11.028, 12.847, 19.497], [-9.193, 11.624, 16.646], [-12.916, 13.821, 18.078], [-12.791, 16.025, 19.389], [-11.223, 14.868, 16.375], [-7.314, 10.731, 18.129], [-7.439, 12.871, 19.485], [-5.495, 11.772, 16.65], [-9.261, 13.847, 17.904], [-9.244, 16.021, 19.231], [-7.392, 14.739, 16.384], [-11.084, 17.066, 17.798], [-10.97, 19.178, 19.208], [-9.185, 18.091, 16.304], [-3.641, 10.659, 18.1], [-3.66, 12.789, 19.529], [-1.894, 11.712, 16.597], [-5.511, 13.83, 18.1], [-5.596, 16.014, 19.405], [-3.643, 14.866, 16.605], [-7.347, 16.958, 17.818], [-7.343, 19.096, 19.211], [-5.394, 17.909, 16.354], [-9.118, 20.248, 17.818], [-9.157, 22.236, 19.422], [-7.2, 21.34, 16.366], [-2.508, 8.503, 13.809], [-5.514, 5.311, 13.79], [-1.247, 4.302, 13.785], [-8.522, 2.123, 13.788], [-4.257, 1.108, 13.808], [0.003, 0.003, 13.724], [-7.364, -2.13, 13.752], [-3.1, -3.232, 13.8], [-6.104, -6.416, 13.808], [-4.334, 10.295, 13.772], [-7.382, 7.059, 13.745], [-3.084, 6.059, 13.766], [-10.436, 3.859, 13.758], [-6.109, 2.844, 13.749], [-1.796, 1.817, 13.765], [-9.236, -0.337, 13.871], [-4.91, -1.385, 13.843], [-7.984, -4.599, 13.837], [-2.442, -0.734, 13.854], [-5.547, -3.933, 13.765], [-4.926, 7.776, 13.733], [-8.573, -7.093, 13.897], [-7.943, 4.566, 13.754], [-3.647, 3.566, 13.734], [-10.993, 1.408, 13.889], [-6.698, 0.339, 13.764], [-9.804, -2.801, 13.753], [-10.115, 0.531, 11.531], [-3.985, 6.902, 11.531], [-8.889, -3.716, 11.531], [-7.05, 3.716, 11.531], [-2.759, 2.654, 11.531], [-11.341, 4.778, 11.531], [-5.824, -0.531, 11.531], [-1.533, -1.593, 11.531], [-8.276, 7.963, 11.531], [-11.964, 2.311, 11.554], [-5.834, 8.681, 11.554], [-10.738, -1.936, 11.554], [-8.899, 5.496, 11.554], [-4.608, 4.434, 11.554], [-9.512, -6.184, 11.554], [-7.673, 1.249, 11.554], [-3.382, 0.187, 11.554], [-6.447, -2.998, 11.554], [-0.909, 0.875, 11.554], [-3.974, -2.311, 11.554], [-3.361, 9.369, 11.554], [-7.039, -5.496, 11.554], [-6.426, 6.184, 11.554], [-2.135, 5.122, 11.554], [-9.491, 2.998, 11.554], [-5.2, 1.936, 11.554], [-8.265, -1.249, 11.554], [-8.582, 2.124, 9.282], [-2.452, 8.494, 9.282], [-7.356, -2.124, 9.282], [-5.517, 5.309, 9.282], [-1.226, 4.247, 9.282], [-6.13, -6.371, 9.282], [-4.291, 1.062, 9.282], [0.0, 0.0, 9.282], [-3.065, -3.185, 9.282], [-10.432, 3.903, 9.245], [-4.302, 10.274, 9.245], [-9.206, -0.344, 9.245], [-7.367, 7.089, 9.245], [-3.076, 6.027, 9.245], [-7.98, -4.591, 9.245], [-6.141, 2.842, 9.245], [-1.85, 1.78, 9.245], [-4.915, -1.406, 9.245], [-8.572, -7.089, 9.245], [-2.442, -0.718, 9.245], [-11.024, 1.406, 9.245], [-5.507, -3.903, 9.245], [-4.894, 7.776, 9.245], [-9.798, -2.842, 9.245], [-7.959, 4.591, 9.245], [-3.668, 3.529, 9.245], [-6.733, 0.344, 9.245], [-7.05, 3.716, 7.062], [-10.115, 0.531, 7.062], [-5.824, -0.531, 7.062], [-3.985, 6.902, 7.062], [-8.889, -3.716, 7.062], [-4.598, -4.778, 7.062], [-2.759, 2.654, 7.062], [-7.663, -7.963, 7.062], [-1.533, -1.593, 7.062], [-8.899, 5.496, 7.0], [-11.964, 2.311, 7.0], [-7.673, 1.249, 7.0], [-5.834, 8.681, 7.0], [-10.738, -1.936, 7.0], [-6.447, -2.998, 7.0], [-4.608, 4.434, 7.0], [-9.512, -6.184, 7.0], [-3.382, 0.187, 7.0], [-7.039, -5.496, 7.0], [-0.909, 0.875, 7.0], [-9.491, 2.998, 7.0], [-3.974, -2.311, 7.0], [-3.361, 9.369, 7.0], [-8.265, -1.249, 7.0], [-6.426, 6.184, 7.0], [-2.135, 5.122, 7.0], [-5.2, 1.936, 7.0]]}}, {"contact_thickness": "5 planes", "contact_strains": [-0.0197, -0.0221], "area_A2": 152.31, "weight": 0.5, "values": {"electron_barrier_eV": 0.352, "hole_barrier_eV": 1.634, "work_function_of_slab_underside_eV": 4.11, "vacuum_level_change_on_adding_sheet_eV": 1.119, "rigid_work_of_separation_J_per_m2": 0.926, "spacing_between_outer_planes_A": 2.662}, "largest_force_eV_per_A": 0.025, "structure_from_learned_potential": {"cell_A": [[-3.678, 12.741, 0.0], [-9.195, -9.556, 0.0], [0.0, 0.0, 28.807]], "symbols": ["Zr", "S", "S", "Zr", "S", "S", "Zr", "S", "S", "Zr", "S", "S", "Zr", "S", "S", "Zr", "S", "S", "Zr", "S", "S", "Zr", "S", "S", "Zr", "S", "S", "Zr", "S", "S", "Zr", "S", "S", "Zr", "S", "S", "Zr", "S", "S", "Mo", "Mo", "Mo", "Mo", "Mo", "Mo", "Mo", "Mo", "Mo", "Si", "Si", "Si", "Si", "Si", "Si", "Si", "Si", "Si", "Si", "Si", "Si", "Si", "Si", "Si", "Si", "Si", "Si", "Mo", "Mo", "Mo", "Mo", "Mo", "Mo", "Mo", "Mo", "Mo", "Si", "Si", "Si", "Si", "Si", "Si", "Si", "Si", "Si", "Si", "Si", "Si", "Si", "Si", "Si", "Si", "Si", "Si", "Mo", "Mo", "Mo", "Mo", "Mo", "Mo", "Mo", "Mo", "Mo", "Si", "Si", "Si", "Si", "Si", "Si", "Si", "Si", "Si", "Si", "Si", "Si", "Si", "Si", "Si", "Si", "Si", "Si", "Mo", "Mo", "Mo", "Mo", "Mo", "Mo", "Mo", "Mo", "Mo", "Si", "Si", "Si", "Si", "Si", "Si", "Si", "Si", "Si", "Si", "Si", "Si", "Si", "Si", "Si", "Si", "Si", "Si", "Mo", "Mo", "Mo", "Mo", "Mo", "Mo", "Mo", "Mo", "Mo", "Si", "Si", "Si", "Si", "Si", "Si", "Si", "Si", "Si", "Si", "Si", "Si", "Si", "Si", "Si", "Si", "Si", "Si"], "positions_A": [[-12.543, -1.01, 20.199], [-12.548, 1.174, 21.547], [-10.699, -0.081, 18.686], [-14.408, 2.225, 20.138], [-14.281, 4.374, 21.495], [-12.549, 3.226, 18.563], [-16.186, 5.432, 20.16], [-16.099, 7.468, 21.712], [-14.299, 6.626, 18.576], [-10.696, 2.134, 20.089], [-10.691, 4.281, 21.462], [-8.729, 3.043, 18.618], [-12.465, 5.409, 20.02], [-12.474, 7.4, 21.615], [-10.504, 6.496, 18.585], [-14.302, 8.605, 20.285], [-14.405, 10.715, 21.722], [-12.405, 9.704, 18.826], [-8.779, 5.322, 20.12], [-8.832, 7.372, 21.69], [-6.879, 6.433, 18.815], [-10.612, 8.565, 20.314], [-10.679, 10.659, 21.807], [-8.813, 9.655, 18.896], [-12.505, 11.74, 20.362], [-12.613, 13.918, 21.694], [-10.64, 12.787, 18.907], [-5.134, 5.367, 20.387], [-5.124, 7.527, 21.755], [-3.311, 6.372, 18.832], [-6.997, 8.541, 20.347], [-6.91, 10.719, 21.723], [-5.29, 9.616, 18.711], [-8.836, 11.755, 20.402], [-8.73, 13.925, 21.75], [-7.146, 12.861, 18.691], [-10.65, 14.906, 20.38], [-10.732, 17.062, 21.733], [-8.903, 16.036, 18.85], [-2.417, 8.521, 16.073], [-5.521, 5.318, 16.03], [-1.244, 4.198, 16.085], [-8.581, 2.184, 16.086], [-4.266, 1.025, 16.072], [0.012, -0.0, 16.072], [-7.378, -2.131, 16.028], [-3.029, -3.194, 16.058], [-6.166, -6.358, 16.089], [-4.273, 10.276, 16.063], [-7.382, 7.107, 16.143], [-3.074, 6.026, 16.2], [-10.427, 3.933, 16.06], [-6.125, 2.845, 16.096], [-1.861, 1.736, 16.051], [-9.158, -0.302, 16.065], [-4.931, -1.428, 16.071], [-8.009, -4.584, 16.075], [-2.431, -0.743, 16.086], [-5.496, -3.892, 16.109], [-4.864, 7.772, 16.063], [-8.59, -7.093, 16.046], [-7.941, 4.647, 16.076], [-3.696, 3.511, 16.069], [-11.003, 1.438, 16.064], [-6.722, 0.35, 16.242], [-9.826, -2.857, 16.085], [-10.115, 0.531, 13.823], [-3.985, 6.902, 13.823], [-8.889, -3.716, 13.823], [-7.05, 3.716, 13.823], [-2.759, 2.654, 13.823], [-11.341, 4.778, 13.823], [-5.824, -0.531, 13.823], [-1.533, -1.593, 13.823], [-8.276, 7.963, 13.823], [-11.964, 2.311, 13.85], [-5.834, 8.681, 13.85], [-10.738, -1.936, 13.85], [-8.899, 5.496, 13.85], [-4.608, 4.434, 13.85], [-9.512, -6.184, 13.85], [-7.673, 1.249, 13.85], [-3.382, 0.187, 13.85], [-6.447, -2.998, 13.85], [-0.909, 0.875, 13.85], [-3.974, -2.311, 13.85], [-3.361, 9.369, 13.85], [-7.039, -5.496, 13.85], [-6.426, 6.184, 13.85], [-2.135, 5.122, 13.85], [-9.491, 2.998, 13.85], [-5.2, 1.936, 13.85], [-8.265, -1.249, 13.85], [-8.582, 2.124, 11.566], [-2.452, 8.494, 11.566], [-7.356, -2.124, 11.566], [-5.517, 5.309, 11.566], [-1.226, 4.247, 11.566], [-6.13, -6.371, 11.566], [-4.291, 1.062, 11.566], [0.0, 0.0, 11.566], [-3.065, -3.185, 11.566], [-10.432, 3.903, 11.553], [-4.302, 10.274, 11.553], [-9.206, -0.344, 11.553], [-7.367, 7.089, 11.553], [-3.076, 6.027, 11.553], [-7.98, -4.591, 11.553], [-6.141, 2.842, 11.553], [-1.85, 1.78, 11.553], [-4.915, -1.406, 11.553], [-8.572, -7.089, 11.553], [-2.442, -0.718, 11.553], [-11.024, 1.406, 11.553], [-5.507, -3.903, 11.553], [-4.894, 7.776, 11.553], [-9.798, -2.842, 11.553], [-7.959, 4.591, 11.553], [-3.668, 3.529, 11.553], [-6.733, 0.344, 11.553], [-7.05, 3.716, 9.301], [-10.115, 0.531, 9.301], [-5.824, -0.531, 9.301], [-3.985, 6.902, 9.301], [-8.889, -3.716, 9.301], [-4.598, -4.778, 9.301], [-2.759, 2.654, 9.301], [-7.663, -7.963, 9.301], [-1.533, -1.593, 9.301], [-8.899, 5.496, 9.268], [-11.964, 2.311, 9.268], [-7.673, 1.249, 9.268], [-5.834, 8.681, 9.268], [-10.738, -1.936, 9.268], [-6.447, -2.998, 9.268], [-4.608, 4.434, 9.268], [-9.512, -6.184, 9.268], [-3.382, 0.187, 9.268], [-7.039, -5.496, 9.268], [-0.909, 0.875, 9.268], [-9.491, 2.998, 9.268], [-3.974, -2.311, 9.268], [-3.361, 9.369, 9.268], [-8.265, -1.249, 9.268], [-6.426, 6.184, 9.268], [-2.135, 5.122, 9.268], [-5.2, 1.936, 9.268], [-5.517, 5.309, 7.091], [-8.582, 2.124, 7.091], [-4.291, 1.062, 7.091], [-2.452, 8.494, 7.091], [-7.356, -2.124, 7.091], [-3.065, -3.185, 7.091], [-1.226, 4.247, 7.091], [-6.13, -6.371, 7.091], [0.0, 0.0, 7.091], [-7.367, 7.089, 7.0], [-10.432, 3.903, 7.0], [-6.141, 2.842, 7.0], [-4.302, 10.274, 7.0], [-9.206, -0.344, 7.0], [-4.915, -1.406, 7.0], [-3.076, 6.027, 7.0], [-7.98, -4.591, 7.0], [-1.85, 1.78, 7.0], [-5.507, -3.903, 7.0], [-8.572, -7.089, 7.0], [-7.959, 4.591, 7.0], [-2.442, -0.718, 7.0], [-11.024, 1.406, 7.0], [-6.733, 0.344, 7.0], [-4.894, 7.776, 7.0], [-9.798, -2.842, 7.0], [-3.668, 3.529, 7.0]]}, "structure_after_dft": {"cell_A": [[-3.678, 12.741, 0.0], [-9.195, -9.556, 0.0], [0.0, 0.0, 28.807]], "symbols": ["Zr", "S", "S", "Zr", "S", "S", "Zr", "S", "S", "Zr", "S", "S", "Zr", "S", "S", "Zr", "S", "S", "Zr", "S", "S", "Zr", "S", "S", "Zr", "S", "S", "Zr", "S", "S", "Zr", "S", "S", "Zr", "S", "S", "Zr", "S", "S", "Mo", "Mo", "Mo", "Mo", "Mo", "Mo", "Mo", "Mo", "Mo", "Si", "Si", "Si", "Si", "Si", "Si", "Si", "Si", "Si", "Si", "Si", "Si", "Si", "Si", "Si", "Si", "Si", "Si", "Mo", "Mo", "Mo", "Mo", "Mo", "Mo", "Mo", "Mo", "Mo", "Si", "Si", "Si", "Si", "Si", "Si", "Si", "Si", "Si", "Si", "Si", "Si", "Si", "Si", "Si", "Si", "Si", "Si", "Mo", "Mo", "Mo", "Mo", "Mo", "Mo", "Mo", "Mo", "Mo", "Si", "Si", "Si", "Si", "Si", "Si", "Si", "Si", "Si", "Si", "Si", "Si", "Si", "Si", "Si", "Si", "Si", "Si", "Mo", "Mo", "Mo", "Mo", "Mo", "Mo", "Mo", "Mo", "Mo", "Si", "Si", "Si", "Si", "Si", "Si", "Si", "Si", "Si", "Si", "Si", "Si", "Si", "Si", "Si", "Si", "Si", "Si", "Mo", "Mo", "Mo", "Mo", "Mo", "Mo", "Mo", "Mo", "Mo", "Si", "Si", "Si", "Si", "Si", "Si", "Si", "Si", "Si", "Si", "Si", "Si", "Si", "Si", "Si", "Si", "Si", "Si"], "positions_A": [[-12.947, -1.009, 20.17], [-12.928, 1.157, 21.505], [-11.073, -0.122, 18.655], [-14.771, 2.207, 20.074], [-14.657, 4.317, 21.486], [-12.869, 3.231, 18.585], [-16.5, 5.426, 20.109], [-16.494, 7.412, 21.76], [-14.586, 6.629, 18.648], [-11.032, 2.098, 20.094], [-11.024, 4.236, 21.488], [-9.074, 3.04, 18.629], [-12.804, 5.386, 20.098], [-12.843, 7.376, 21.701], [-10.884, 6.482, 18.643], [-14.677, 8.612, 20.407], [-14.8, 10.755, 21.756], [-12.857, 9.654, 18.921], [-9.156, 5.277, 20.097], [-9.197, 7.346, 21.708], [-7.231, 6.441, 18.85], [-11.004, 8.54, 20.38], [-11.024, 10.672, 21.803], [-9.258, 9.586, 18.873], [-12.874, 11.713, 20.371], [-12.955, 13.895, 21.68], [-10.992, 12.751, 18.874], [-5.495, 5.354, 20.466], [-5.512, 7.54, 21.767], [-3.676, 6.319, 18.913], [-7.407, 8.519, 20.362], [-7.278, 10.721, 21.669], [-5.719, 9.564, 18.647], [-9.2, 11.745, 20.365], [-9.075, 13.897, 21.704], [-7.48, 12.888, 18.63], [-10.983, 14.876, 20.352], [-11.102, 17.018, 21.732], [-9.255, 16.066, 18.858], [-2.417, 8.541, 16.098], [-5.522, 5.3, 16.043], [-1.26, 4.201, 16.089], [-8.606, 2.182, 16.073], [-4.266, 1.016, 16.099], [0.002, 0.003, 16.076], [-7.354, -2.12, 16.014], [-3.003, -3.185, 16.077], [-6.188, -6.361, 16.097], [-4.267, 10.275, 16.045], [-7.395, 7.095, 16.187], [-3.069, 6.047, 16.148], [-10.44, 3.936, 16.063], [-6.145, 2.829, 16.142], [-1.866, 1.75, 16.04], [-9.15, -0.307, 16.058], [-4.918, -1.452, 16.051], [-8.012, -4.569, 16.067], [-2.428, -0.741, 16.049], [-5.474, -3.897, 16.205], [-4.861, 7.772, 16.057], [-8.604, -7.088, 16.029], [-7.966, 4.635, 16.046], [-3.708, 3.5, 16.058], [-11.007, 1.444, 16.03], [-6.74, 0.342, 16.218], [-9.799, -2.858, 16.161], [-10.115, 0.531, 13.823], [-3.985, 6.902, 13.823], [-8.889, -3.716, 13.823], [-7.05, 3.716, 13.823], [-2.759, 2.654, 13.823], [-11.341, 4.778, 13.823], [-5.824, -0.531, 13.823], [-1.533, -1.593, 13.823], [-8.276, 7.963, 13.823], [-11.964, 2.311, 13.847], [-5.834, 8.681, 13.847], [-10.738, -1.936, 13.847], [-8.899, 5.496, 13.847], [-4.608, 4.434, 13.847], [-9.512, -6.184, 13.847], [-7.673, 1.249, 13.847], [-3.382, 0.187, 13.847], [-6.447, -2.998, 13.847], [-0.909, 0.875, 13.847], [-3.974, -2.311, 13.847], [-3.361, 9.369, 13.847], [-7.039, -5.496, 13.847], [-6.426, 6.184, 13.847], [-2.135, 5.122, 13.847], [-9.491, 2.998, 13.847], [-5.2, 1.936, 13.847], [-8.265, -1.249, 13.847], [-8.582, 2.124, 11.562], [-2.452, 8.494, 11.562], [-7.356, -2.124, 11.562], [-5.517, 5.309, 11.562], [-1.226, 4.247, 11.562], [-6.13, -6.371, 11.562], [-4.291, 1.062, 11.562], [0.0, 0.0, 11.562], [-3.065, -3.185, 11.562], [-10.432, 3.903, 11.556], [-4.302, 10.274, 11.556], [-9.206, -0.344, 11.556], [-7.367, 7.089, 11.556], [-3.076, 6.027, 11.556], [-7.98, -4.591, 11.556], [-6.141, 2.842, 11.556], [-1.85, 1.78, 11.556], [-4.915, -1.406, 11.556], [-8.572, -7.089, 11.556], [-2.442, -0.718, 11.556], [-11.024, 1.406, 11.556], [-5.507, -3.903, 11.556], [-4.894, 7.776, 11.556], [-9.798, -2.842, 11.556], [-7.959, 4.591, 11.556], [-3.668, 3.529, 11.556], [-6.733, 0.344, 11.556], [-7.05, 3.716, 9.301], [-10.115, 0.531, 9.301], [-5.824, -0.531, 9.301], [-3.985, 6.902, 9.301], [-8.889, -3.716, 9.301], [-4.598, -4.778, 9.301], [-2.759, 2.654, 9.301], [-7.663, -7.963, 9.301], [-1.533, -1.593, 9.301], [-8.899, 5.496, 9.267], [-11.964, 2.311, 9.267], [-7.673, 1.249, 9.267], [-5.834, 8.681, 9.267], [-10.738, -1.936, 9.267], [-6.447, -2.998, 9.267], [-4.608, 4.434, 9.267], [-9.512, -6.184, 9.267], [-3.382, 0.187, 9.267], [-7.039, -5.496, 9.267], [-0.909, 0.875, 9.267], [-9.491, 2.998, 9.267], [-3.974, -2.311, 9.267], [-3.361, 9.369, 9.267], [-8.265, -1.249, 9.267], [-6.426, 6.184, 9.267], [-2.135, 5.122, 9.267], [-5.2, 1.936, 9.267], [-5.517, 5.309, 7.086], [-8.582, 2.124, 7.086], [-4.291, 1.062, 7.086], [-2.452, 8.494, 7.086], [-7.356, -2.124, 7.086], [-3.065, -3.185, 7.086], [-1.226, 4.247, 7.086], [-6.13, -6.371, 7.086], [0.0, 0.0, 7.086], [-7.367, 7.089, 7.017], [-10.432, 3.903, 7.017], [-6.141, 2.842, 7.017], [-4.302, 10.274, 7.017], [-9.206, -0.344, 7.017], [-4.915, -1.406, 7.017], [-3.076, 6.027, 7.017], [-7.98, -4.591, 7.017], [-1.85, 1.78, 7.017], [-5.507, -3.903, 7.017], [-8.572, -7.089, 7.017], [-7.959, 4.591, 7.017], [-2.442, -0.718, 7.017], [-11.024, 1.406, 7.017], [-6.733, 0.344, 7.017], [-4.894, 7.776, 7.017], [-9.798, -2.842, 7.017], [-3.668, 3.529, 7.017]]}}], "notes_on_the_results": {"known_limit": "For monolayer ZrS₂ on MoSi₂(110), the barriers depend on where in the sheet its HSE06 edges are lined up. If r²SCAN+rVV10's potential is read at the face that is away from the contact, in place of the innermost atoms, the electron barrier is about 0.22 eV lower, and the hole barrier as much higher, which is 11% of the sheet's gap. Which reading is the better is untested here, so that is an uncertainty, and not a correction. Both come from the same runs of our DFT code, and differ because the contact doesn't shift the potential evenly through the sheet.", "notes": ["some of the sheet's atoms lie about a bond's length from the contact's, so mixed states may lie in its gap"]}, "run_times": ["starting structure from the learned potential PET-MAD, 2 runs (147 to 174 atoms): 110 to 163 s each on 16 vCPUs (AMD EPYC).", "r²SCAN+rVV10 relaxation in our DFT code, 2 runs (147 to 174 atoms): 783 to 1,376 s each on 60 vCPUs (AMD EPYC).", "r²SCAN+rVV10 single point in our DFT code, 2 runs (147 to 174 atoms): 164 to 244 s each on 60 vCPUs (AMD EPYC).", "r²SCAN+rVV10 single points on the whole and its two parts in our DFT code, 2 runs (147 to 174 atoms): 199 to 476 s each on 60 vCPUs (AMD EPYC, Intel Xeon)."]}